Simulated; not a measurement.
{"formula": "SrY2S4", "space_group": "Cmcm", "property": "Seebeck coefficient against doping and temperature", "of": {"carriers": "electrons"}, "method": {"name": "Boltzmann equation at a constant relaxation time, on r²SCAN's bands with spin–orbit coupling and without rVV10", "program": "The DFT code and BoltzTraP2 26.3.1", "known_error": "In our only tests with gaps over 1 eV in r²SCAN, on three oxides and TiCoSb, whose gaps reach 2.2 eV, it fell short of all 14 measured coefficients, typically by a third. Our checks add no k-points between the lines that a note describes, so a value can occasionally be off by several times what they show, above all where many bands cross near an edge, as in a supercell."}, "notes": ["Each mass is that of one parabolic band with as many electrons and the same conductivity or Seebeck coefficient.", "The values without an axis are for grains of all orientations side by side.", "While one sign of carrier conducts, the coefficient depends on how the relaxation time changes with energy, and not on its length. The second set of values has scattering in proportion to the density of states, which in doped crystals missed measurements by more, nearly always falling short, and sometimes had the wrong sign.", "The highest power factor is sought among the dopings of 10¹⁷ to 10²¹ per cm³ that give the coefficient the carriers' own sign, and leave the Fermi level within 0.5 eV of the gap.", "Doping only moves the Fermi level in the static crystal's bands, which is crude at 10²¹ per cm³. Phonon drag and polarons are left out, and whether the crystal can be so doped or so heated isn't calculated.", "The remaining notes are on the crystal's structure and ground state.", "The gap in r²SCAN+rVV10 is typically 20 to 30% too narrow, by our tests."], "caution": "The crystal's structure or ground state is in some doubt; see the notes after the results.", "structure": {"cell": {"a": 3.956, "b": 12.995, "c": 13.351}, "sites": [["Sr", "4c", 0, 0.1124, 0.25], ["Y", "8f", 0, 0.3657, 0.0692], ["S", "4a", 0, 0, 0], ["S", "4c", 0, 0.4491, 0.25], ["S", "8f", 0, 0.2701, 0.615]], "relaxed_in": "r²SCAN+rVV10", "starting_structure": "a calculated one from the Alexandria database"}, "values": {"net_doping_per_cm3": [1e+18, 1e+19, 1e+20, 1e+21], "seebeck_coefficient_microvolt_per_K": {"300 K": [-442, -248, -89, -20], "600 K": [-533, -336, -155, -40], "900 K": [-587, -390, -201, -58]}, "seebeck_coefficient_with_scattering_by_density_of_states_microvolt_per_K": {"300 K": [-396, -206, -59, -15], "600 K": [-483, -287, -111, -27], "900 K": [-534, -337, -152, -38]}, "seebeck_coefficient_by_axis_microvolt_per_K": {"a": {"300 K": [-441, -248, -89, -22], "600 K": [-534, -337, -157, -45], "900 K": [-591, -394, -206, -65]}, "b": {"300 K": [-444, -251, -91, -19], "600 K": [-536, -340, -158, -36], "900 K": [-590, -392, -203, -50]}, "c": {"300 K": [-440, -246, -86, 2], "600 K": [-522, -325, -138, 0], "900 K": [-562, -364, -170, -8]}}, "conductivity_over_relaxation_time_1e18_per_ohm_m_s": {"300 K": [0.051, 0.5, 4.9, 39], "600 K": [0.049, 0.49, 4.8, 39], "900 K": [0.048, 0.47, 4.6, 38]}, "conductivity_over_relaxation_time_by_axis_1e18_per_ohm_m_s": {"a": {"300 K": [0.092, 0.92, 8.9, 79], "600 K": [0.089, 0.89, 8.7, 78], "900 K": [0.087, 0.87, 8.6, 77]}, "b": {"300 K": [0.04, 0.4, 4.0, 33], "600 K": [0.04, 0.4, 3.9, 33], "900 K": [0.039, 0.39, 3.8, 31]}, "c": {"300 K": [0.02, 0.2, 1.9, 6.1], "600 K": [0.019, 0.19, 1.7, 6.0], "900 K": [0.017, 0.16, 1.5, 5.9]}}, "undoped_seebeck_coefficient_microvolt_per_K": {"900 K": -558}, "undoped_seebeck_coefficient_with_scattering_by_density_of_states_microvolt_per_K": {"900 K": -904}, "undoped_seebeck_coefficient_by_axis_microvolt_per_K": {"a": {"900 K": -790}, "b": {"900 K": -638}, "c": {"900 K": 173}}, "undoped_conductivity_over_relaxation_time_1e18_per_ohm_m_s": {"900 K": 0.00018}, "undoped_conductivity_over_relaxation_time_by_axis_1e18_per_ohm_m_s": {"a": {"900 K": 0.00029}, "b": {"900 K": 0.00014}, "c": {"900 K": 0.00011}}, "undoped_carriers_of_each_sign_per_cm3": {"900 K": 2900000000000000.0}, "fermi_level_above_the_conduction_band_bottom_eV": {"300 K": [-0.07, 0.0, 0.11, 0.47], "600 K": [-0.19, -0.07, 0.09, 0.46], "900 K": [-0.33, -0.15, 0.05, 0.46]}, "conductivity_mass_in_electron_masses": {"300 K": [0.56, 0.56, 0.57, 0.72], "600 K": [0.57, 0.57, 0.59, 0.72], "900 K": [0.59, 0.59, 0.61, 0.74]}, "seebeck_mass_in_electron_masses": {"300 K": [0.67, 0.67, 0.68, 0.67], "600 K": [0.68, 0.68, 0.69, 0.67], "900 K": [0.69, 0.69, 0.7, 0.66]}, "highest_power_factor_over_relaxation_time_1e10_W_per_m_K2_s": {"300 K": 4.2, "600 K": 12, "900 K": 21}, "doping_at_that_power_factor_per_cm3": {"300 K": 5e+19, "600 K": 1e+20, "900 K": 2e+20}, "seebeck_coefficient_at_that_power_factor_microvolt_per_K": {"300 K": -129, "600 K": -132, "900 K": -141}, "gap_of_these_bands_eV": 1.7}, "ground_state": {"method": "r²SCAN+rVV10", "program": "dft", "energy_above_hull_meV_per_atom": 15, "magnetic_order": "none"}, "notes_on_the_results": {"notes": ["The bands have a gap of 1.70 eV, against a gap of 1.71 eV without spin–orbit coupling.", "The sums count the calculated bands' states within 1.2 eV of the band edges, with BoltzTraP2's limit on the Fermi function's argument (fd._FD_XMAX) set to 60. For the second set, our script finds the mean squared velocity at each energy in bins of 0.005 meV, on up to eight randomly shifted k-meshes.", "BoltzTraP2 interpolated the bands from 371 k-points that symmetry leaves distinct, and misses further points near the edges by about 1 meV. The crystal's lattice planes lie up to 13.4 Å apart, so each k-point near a band edge was put on a line of 12 across the zone, at right angles to those planes. As a check, the sums were repeated with lines of half as many, and with a Fourier series that is smoother from one line to the next, each time with other random shifts. That changes the given tables of Seebeck coefficients and conductivities by 5% or less, with a coefficient's size taken as at least 86 μV/K and at most 500.", "The undoped values hang on the gap, and the coefficient above all on the assumption that electrons and holes have the same relaxation time. At 900 K they hold only for a perfect crystal, since a real one's defects can outnumber so few carriers. At 300 and 600 K so few carriers cross the gap that they aren't given.", "The remaining notes are on the crystal's structure and ground state.", "The crystal lies 15 meV per atom above another structure of this formula, one from the Materials Project in space group Pnma."]}, "run_times": {"this_property": ["r²SCAN single point, 2 runs (14 atoms): 8 s (24 k-points) and 19 s (180 k-points) on 4 vCPUs (AMD EPYC).", "r²SCAN single point with band energies (14 atoms, 24 k-points, bands at 82 k-points): 12 s on 16 vCPUs (AMD EPYC).", "r²SCAN single point with band energies, 2 runs (14 atoms, 24 k-points): 11 s (bands at 10 k-points) and 14 s (bands at 21 k-points) on 4 vCPUs (AMD EPYC).", "r²SCAN+SOC single point with band energies, 3 runs (14 atoms, 24 k-points): from 20 s (bands at 102 k-points) to 38 s (bands at 52 k-points) on 16 vCPUs, summing to 85 s.", "r²SCAN+SOC single point with band energies (14 atoms, 24 k-points, bands at 223 k-points): 2.5 min on 16 vCPUs (Intel Xeon).", "BoltzTraP2, band interpolation and Boltzmann transport, 3 runs (14 atoms, 12 bands): from 11 s to 14 s (both of those: 371 irreducible k-points) on 4 vCPUs (Intel Xeon), summing to 37 s.", "Together these used 73 vCPU-minutes."]}}